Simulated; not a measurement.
{"formula": "ErRh3B", "space_group": "Pm-3m", "property": "electric field gradients and quadrupole couplings", "method": {"name": "r²SCAN", "program": "our DFT code", "known_error": "In our tests on 74 crystals, none a known magnet or with a U, 83 quadrupole couplings lay typically 10% from the measured ones, but small ones can be far off, and in four salts with nearly degenerate d orbitals Fe's Mössbauer splittings were mostly 1.6 to 3 times too large."}, "notes": ["The gradients are for atoms at rest. Vzz is the tensor's principal value of largest size.", "The gradients are those of the magnetic state, whose order, uneven filling of the orbitals or slight distortion can give a site a gradient or an asymmetry that the structure's symmetry forbids. Where it makes a site's atoms differ, the largest is given.", "In our tests on five metals of lanthanides with 4f in the core, each relaxed in both codes, our DFT code's and VASP's gradients at atoms other than the lanthanide and Pt differed by up to a quarter, and small ones and their asymmetries by more.", "The remaining notes are on the crystal's structure and ground state.", "Er is calculated as trivalent, with its 4f electrons held in the core, so their moment and levels are left out. Its PAW file is pslibrary's, regenerated with an added f projector that was set by agreement with VASP."], "caution": "The crystal's structure or ground state is in some doubt; see the notes after the results.", "values": {"sites": {"Er": {"Vzz_1e21_V_per_m2": 0.0}, "Rh": {"Vzz_1e21_V_per_m2": -3.8, "asymmetry": 0.0, "Vzz_axis": "along ⟨100⟩ (towards a neighbouring B)"}, "B": {"Vzz_1e21_V_per_m2": 0.0}}}, "structure": {"cell": {"a": 4.152}, "sites": [["Er", "1a", 0, 0, 0], ["Rh", "3c", 0, 0.5, 0.5], ["B", "1b", 0.5, 0.5, 0.5]], "relaxed_in": "r²SCAN", "starting_structure": "a measured one from the Crystallography Open Database"}, "ground_state": {"method": "r²SCAN", "program": "our DFT code", "energy_above_hull_meV_per_atom": 0, "magnetic_order_without_4f_moments": "ferromagnetic", "kind_of_order_is_decided_in_this_method": false}, "notes_on_the_results": {"notes": ["Among the atoms of Rh, Vzz lies along 3 different directions.", "By Löwdin's projections, Rh's d orbitals hold 8.28 electrons, and dxy + dx²−y² − (dxz + dyz)/2 − dz² is +0.37, with z along the axis of Vzz. These counts move charge from anions to cations, so they compare only between sites with like neighbours, and to about 0.03 electron. A positive imbalance makes Vzz more positive, but uneven p orbitals, which aren't counted, often outweigh it.", "The remaining notes are on the crystal's structure and ground state.", "The magnetic order is undecided, since the lowest states are too close to rank with confidence. DFT often gives a metal weak moments, outside its 4f shells, that the real one lacks, so this one's may not be real."]}, "run_times": {"this_property": ["Our DFT code, r²SCAN single point with electric field gradients, 2 runs (5 atoms, spin-polarised): 27 s (2,916 k-points) and 37 s (5,488 k-points) on 4 vCPUs (AMD EPYC).", "Our DFT code, r²SCAN single point (5 atoms, 1,372 k-points, spin-polarised): 19 s on 4 vCPUs (AMD EPYC).", "Together these used 5.5 vCPU-minutes."]}}